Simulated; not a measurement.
{"material": "A free film of polar orthorhombic (Pca2₁) HfO2 with (011) faces, 8 layers of cations thick, at -1.5% biaxial strain, bare", "series": ["A free film of polar orthorhombic (Pca2₁) HfO2 with (011) faces, 8 layers of cations thick, bare. What changes is the strain.", "A free film of HfO2 with faces that come from the fluorite cube's {110}, 8 layers of cations thick, at -1.5% biaxial strain, bare. What changes is the phase and its face.", "A free film of a compound in the phase polar orthorhombic (Pca2₁) with (011) faces, 8 layers of cations thick, at -1.5% biaxial strain, bare. What changes is the compound.", "A free film of polar orthorhombic (Pca2₁) HfO2 with (011) faces, 8 layers of cations thick, at -1.5% biaxial strain. What changes is what cancels the polarisation's bound charge."], "method": "Plane-wave PAW DFT in VASP 6.6.1, with static nuclei and a 600 eV cutoff, on a neutral periodic film of Hf16O32 with 14 Å of vacuum and a dipole correction. It was cut from the crystal's r²SCAN+rVV10 structure (indexed on a cell of 5.225, 5.015 and 5.038 Å at 90.0°, 90.0° and 90.0°), with a face of 5.146 × 7.002 Å at 90.0°. Energies are on a 2×1 k-mesh that is shifted off Γ. Levels are on a 2×2 one with Γ, which can miss a band's edge, and so are HSE06's energies, as differences from r²SCAN+rVV10's. One-shot HSE06 is HSE06's energy and levels on r²SCAN+rVV10's orbitals, without self-consistency. There is no vibrational energy, substrate or electrode. The learned potential PET-MAD, with an electrostatic term of ours, relaxed 482 arrangements of a face on 1 cut between the layers of cations, with the inside held, and then 32 whole films. It also relaxed 7 starts made from the forms that like films take at another thickness or strain, in a smaller cell or in a like compound. This film comes from such a start. With steps from PET-MAD, r²SCAN+rVV10 relaxed 7 structures, and this is the lowest that keeps the phase. The others ended -0.54, -0.59, +1.66, +1.67, -2.65 and -2.65 eV from it. One that only DFT keeps may have little or no barrier against leaving its phase. No larger cell was searched, and no other phase unless this film or a like one fell into it. Every atom was free, with no symmetry. The other functionals' values are single points on that structure and on its crystal's. By our own marks, a film keeps its phase if at most a twentieth of its middle layers' bonds break, as few are new, and as vectors they lie within 0.35 Å of the crystal's on average. A bond that moves by over 1.2 Å counts as broken.", "known_errors": ["r²SCAN+rVV10's bare surface energies, as means over Wulff shapes, against 17 measured on oxides, nearly all by calorimetry on powders: 28% off on average (our mark is 25%), and 7 are too large in size; the changes between them are 79% off (mark 50%), and 37 of 49 go the right way. This missed our marks. The measurements disagree too: monoclinic ZrO2 has 3.45 J/m² by its heat of solution (Radha et al., 2009), and 1.93 by that of adsorbing water (Drazin and Castro, 2015).", "r²SCAN+rVV10's shifts of the outer atoms, against 18 from diffraction on TiO2, Al2O3, MgO and ZnO: 64% off on average (our mark is 40%), and 12 are too large in size; 16 of 18 have the right sign. This missed our marks.", "The crystals' ionisation energies in HSE06, one-shot or self-consistent, against 9 from photoemission on oxides and GaN: 7% off on average (our mark is 10%), and 3 are too large in size; the changes between them are 71% off (mark 50%), and 24 of 27 go the right way. This missed our marks.", "A search with twice the effort, from another seed, found a lower form, by over 0.02 J/m², in 0 of 40 bare films that keep their phase. The largest gain was 0.00 J/m², or 0% of their mean surface energy.", "The records give the forms so found, but a film with no such start may have missed as much.", "In PBEsol, Quantum ESPRESSO's energies for each area differ from VASP's by 1.1% on average, in 82 of our bare films.", "On average over the 348 of our bare HfO2 films that had both, one-shot HSE06 differs from self-consistent HSE06 by 0.3% in the energy for each area, +0.05 eV (+0.6%) in the ionisation energy and +0.13 eV (+2.5%) in the gap.", "Another code, our DFT code, with its own PAW files, puts the polar, antipolar and tetragonal crystals' r²SCAN+rVV10 energies over the monoclinic's within 2.1 meV per cation of VASP's, and within 3.5%."], "doubts": ["Some of these results are doubtful; see the notes after them."], "thickness_at_the_crystal's_density_nm": 1.44, "r²SCAN+rVV10_phase": "Of the 81 bonds that its middle has as cut, it has broken 0, and it has made 0 new. As vectors they lie 0.21 Å from the crystal's. The coordination there is 6.6. So it keeps its phase. It is only metastable, as another film that was found lies 2.65 eV a cell (165 meV per cation) lower in r²SCAN+rVV10, at the same lattice. Of the 81 bonds that that one's middle has as cut, it has broken 10, and it has made 9 new. As vectors they lie 0.66 Å from the crystal's. The coordination there is 6.5. So it has left its phase, as it was cut. Of the compound's crystals that we calculated, each turned and strained to fit, the nearest to its middle is tetragonal (P4₂/nmc), with the atoms a root-mean-square 0.22 Å off, and the next is cubic P-43m (the rhombohedral R3m phase before any strain), at 0.30 Å. That is no close fit.", "energies": {"about": "The film's energy over that of its crystal under the same strain, for the area of its two faces, so it's their mean.", "excess_energy_J_per_m2": {"r²SCAN+rVV10": 2.338, "r²SCAN": 2.06, "PBEsol": 1.935, "LDA": 2.196, "one-shot HSE06": 1.895, "HSE06": 1.887, "spread_as_percent_of_the_main_value": 19}, "the_compound's_usual_phase": "monoclinic (P2₁/c)", "the_film's_energy_over_that_phase's_crystal_meV_per_cation": {"r²SCAN+rVV10": 721.8, "r²SCAN": 666.3, "PBEsol": 622.7, "LDA": 665.9, "one-shot HSE06": 625.8, "HSE06": 624.0}, "its_own_crystal's_part_of_that_meV_per_cation": {"r²SCAN+rVV10": 64.5, "r²SCAN": 87.2, "PBEsol": 78.7, "LDA": 48.5, "one-shot HSE06": 93.2, "HSE06": 93.6}}, "r²SCAN+rVV10_stress": {"about": "The film's stress beyond its crystal's, as the mean of its two faces. It's positive where a face would shrink, and x is along the cell's first axis.", "excess_stress_N_per_m": {"xx": -1.34, "yy": 3.41, "xy": 1.64}, "the_crystal's_own_GPa": {"xx": -7.04, "yy": -5.9, "xy": 0.01}}, "r²SCAN+rVV10_polarisation": {"the_crystal's_bound_charge_by_formal_charges": "0.97 e on each face of the cell (43 μC/cm²), positive on the bottom", "cations'_mean_shift_against_the_anions_along_x_y_and_the_normal_A": {"in_the_crystal": [0.0, 0.199, -0.219], "in_the_film's_middle": [-0.017, 0.204, -0.084]}, "about_that_shift": "The film's is the crystal's, plus the mean change in each middle cation's offset from the centre of the 8 anions that are its nearest in the unstrained crystal.", "that_shift_in_the_middle_along_the_crystal's_as_percent_of_it": 67}, "levels_eV": {"the_top's_vacuum_over_the_bottom's": {"r²SCAN+rVV10": 2.22, "r²SCAN": 2.22, "PBEsol": 2.0, "LDA": 1.98, "HSE06": 2.36}, "about_the_edges": "Against the vacuum beside each face. The film's own edges are its last filled and first empty levels, wherever in the film they lie. The crystal's edges are those of the bulk, placed by the mean potential at the middle layers' cations, so they leave out surface states and confinement.", "the_film's_own_edges": {"r²SCAN+rVV10": {"top": {"ionisation_energy": 6.38, "electron_affinity": 3.85}, "bottom": {"ionisation_energy": 4.15, "electron_affinity": 1.63}, "gap": 2.52}, "one-shot HSE06": {"top": {"ionisation_energy": 7.13, "electron_affinity": 3.63}, "bottom": {"ionisation_energy": 4.9, "electron_affinity": 1.41}, "gap": 3.49}, "HSE06": {"top": {"ionisation_energy": 7.07, "electron_affinity": 3.82}, "bottom": {"ionisation_energy": 4.71, "electron_affinity": 1.46}, "gap": 3.25}}, "the_crystal's_edges": {"r²SCAN+rVV10": {"top": {"ionisation_energy": 7.86, "electron_affinity": 2.85}, "bottom": {"ionisation_energy": 5.64, "electron_affinity": 0.63}, "gap": 5.01}, "one-shot HSE06": {"top": {"ionisation_energy": 8.62, "electron_affinity": 2.35}, "bottom": {"ionisation_energy": 6.39, "electron_affinity": 0.12}, "gap": 6.27}, "HSE06": {"top": {"ionisation_energy": 8.65, "electron_affinity": 2.47}, "bottom": {"ionisation_energy": 6.29, "electron_affinity": 0.11}, "gap": 6.18}}}, "r²SCAN+rVV10_structure": {"about": "Coordinations are Hoppe's effective ones, with their weighted bond lengths. An anion's charge is Bader's, with its hydrogens'. A face's anions are those down to 1.2 Å under its outer layer of cations.", "space_group_within_0.05_A": "P1", "its_cut_leaves_two_like_faces": false, "the_crystal": {"coordination": 6.8, "bond_A": 2.121, "bader_charge_e": 2.66, "anions": ["4 O on 3 cations at 2.09 Å, -1.32 e", "4 O on 4 cations at 2.16 Å, -1.34 e"]}, "layers_of_cations_from_the_top": {"coordination": [5.3, 6.4, 6.7, 6.5, 6.7, 6.6, 6.3, 4.6], "bond_A": [2.071, 2.113, 2.113, 2.108, 2.114, 2.108, 2.105, 2.029], "bader_charge_e": [2.6, 2.64, 2.66, 2.65, 2.66, 2.65, 2.63, 2.56]}, "spacings_between_them_A": [1.535, 1.968, 1.735, 1.868, 1.797, 1.769, 1.771], "their_changes_from_the_crystal's_percent": [-14.8, 9.2, -3.7, 3.7, -0.2, -1.8, -1.7], "each_face's_anions_and_any_foreign_ones_inside": {"top": ["2 O on 2 cations at 1.99 Å, -1.24 e", "3 O on 3 cations at 2.09 Å, -1.30 e"], "bottom": ["2 O on 2 cations at 1.99 Å, -1.26 e", "2 O on 3 cations at 2.13 Å, -1.33 e"]}, "cell_A": [[5.146, 0.0, 0.0], [0.0, 7.002, 0.0], [0.0, 0.0, 28.1]], "fractional_positions": {"O": "0.4248 0.0019 0.7506; 0.2839 0.5210 0.7318; 0.8888 0.8890 0.7250; 0.7580 0.4740 0.7237; 0.1524 0.2343 0.6813; 0.2632 0.7754 0.6654; 0.6448 0.1659 0.6638; 0.7455 0.7220 0.6535; 0.3623 0.4838 0.6174; 0.8748 0.4182 0.6017; 0.2784 0.0204 0.5993; 0.7793 0.9779 0.5915; 0.1519 0.7346 0.5523; 0.2458 0.2731 0.5352; 0.6408 0.6666 0.5346; 0.7448 0.2295 0.5276; 0.3760 0.9852 0.4886; 0.8891 0.9118 0.4706; 0.2790 0.5232 0.4699; 0.7866 0.4807 0.4628; 0.1920 0.2332 0.4146; 0.6658 0.1650 0.4130; 0.2650 0.7870 0.4060; 0.7601 0.7288 0.3938; 0.3780 0.5011 0.3635; 0.8900 0.3892 0.3461; 0.7520 0.9987 0.3354; 0.2498 0.0100 0.3332; 0.1854 0.6883 0.2866; 0.5456 0.3356 0.2817; 0.7076 0.7219 0.2753; 0.0128 0.1907 0.2494", "Hf": "0.4732 0.2584 0.7234; 0.5427 0.7520 0.7210; 0.0357 0.5157 0.6730; 0.9761 0.9872 0.6622; 0.4812 0.7581 0.5992; 0.5430 0.2478 0.5959; 0.0428 0.0102 0.5369; 0.9752 0.4953 0.5347; 0.4849 0.2646 0.4734; 0.5506 0.7478 0.4652; 0.0499 0.5215 0.4082; 0.9797 0.9950 0.4025; 0.5006 0.2421 0.3488; 0.4763 0.7559 0.3361; 0.9823 0.9395 0.2807; 0.8975 0.4430 0.2780"}}, "notes_on_the_results": {"doubts": ["By formal charges, the crystal's polarisation and any moved ions leave over 11 μC/cm² on each face. So its energy and stress include those of the field and the changed polarisation throughout it, and aren't its faces' own.", "Any faces with which it leaves its phase are passed over, so its faces needn't be those that it has at other thicknesses.", "No barrier towards the lower film was calculated, so this one may only rest on a shoulder on the way there."]}, "run_times": ["a crystal's r²SCAN+rVV10 relaxation in VASP, with steps from PET-MAD, 7 runs (12 atoms): 264 to 519 s each on 8 vCPUs (AMD EPYC).", "a search of the faces with the learned potential PET-MAD, 2 runs (48 atoms): 338 to 592 s each on 16 vCPUs (AMD EPYC).", "a film's r²SCAN+rVV10 relaxation in VASP, with steps from PET-MAD, 8 runs (48 atoms): 377 to 2,131 s each on 16 vCPUs (AMD EPYC, Intel Xeon).", "relaxations with the learned potential PET-MAD (48 atoms): 137 s on 8 vCPUs (AMD EPYC).", "a film's single points in VASP, in r²SCAN+rVV10, r²SCAN, PBEsol and the LDA, with Bader's charges by critic2 (48 atoms): 1,531 s on 16 vCPUs (Intel Xeon).", "a film's one-shot HSE06 single point in VASP, after one in r²SCAN+rVV10 (48 atoms): 675 s on 16 vCPUs (Intel Xeon).", "a film's HSE06 single point in VASP, after one in r²SCAN+rVV10 (48 atoms): 2,791 s on 32 vCPUs (Intel Xeon).", "a crystal's single points in VASP, in r²SCAN+rVV10, r²SCAN, PBEsol and the LDA, with Bader's charges by critic2, 3 runs (12 atoms): 138 to 257 s each on 8 vCPUs (AMD EPYC, Intel Xeon).", "a crystal's one-shot HSE06 single point in VASP, after one in r²SCAN+rVV10, 4 runs (12 atoms): 124 to 158 s each on 8 vCPUs (AMD EPYC, Intel Xeon).", "a crystal's HSE06 single point in VASP, after one in r²SCAN+rVV10, 4 runs (12 atoms): 583 to 711 s each on 32 vCPUs (AMD EPYC, Intel Xeon).", "a crystal's r²SCAN+rVV10 relaxation in VASP, with steps from PET-MAD, 3 runs (12 to 24 atoms): 415 to 482 s each on 16 vCPUs (AMD EPYC).", "a crystal's single points in VASP, in r²SCAN+rVV10, r²SCAN, PBEsol and the LDA, with Bader's charges by critic2 (12 atoms): 176 s on 16 vCPUs (AMD EPYC)."]}